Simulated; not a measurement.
{"formula": "TiPt", "space_group": "P2_1/m", "property": "electric field gradients and quadrupole couplings", "method": {"name": "r²SCAN", "program": "dft", "known_error": "These runs use the DFT code's usual PAW data, as the ground state did."}, "notes": ["The gradients are for atoms at rest. Vzz is the tensor's principal value of largest size. A coupling is the size of eQVzz/h, for the isotope's tabulated quadrupole moment Q (Stone, IAEA, INDC(NDS)-0833, 2021).", "Spin–orbit coupling is left out, which can move the gradients at and beside Pt. In our tests it moved some heavy elements' by next to nothing, and Bi's in Bi₂Se₃ by over half.", "We haven't compared a gradient at Pt with measurement, so the known error doesn't cover it.", "The gradients are those of the magnetic state, whose order, uneven filling of the orbitals or slight distortion can give a site a gradient or an asymmetry that the structure's symmetry forbids. Where it makes a site's atoms differ, the largest is given. An NQR line leaves out the hyperfine field of that order, which would split it."], "caution": "Some of these results are doubtful; see the notes after them.", "structure": {"cell": {"a": 2.79, "b": 4.567, "c": 4.888, "beta": 94.6}, "sites": [["Ti", "2e", 0.0653, 0.25, 0.3051], ["Pt", "2e", 0.4783, 0.25, 0.8161]], "relaxed_in": "r²SCAN", "starting_structure": "a calculated one from the Alexandria database"}, "values": {"sites": {"Ti": {"Vzz_1e21_V_per_m2": -0.85, "asymmetry": 0.96, "isotope": "49Ti", "quadrupole_coupling_size_MHz": 5.1, "highest_NQR_line_MHz": 0.985}, "Pt": {"Vzz_1e21_V_per_m2": 2.78, "asymmetry": 0.29, "Vzz_axis": "towards a neighbouring Ti"}}}, "ground_state": {"method": "r²SCAN", "program": "dft", "energy_above_hull_meV_per_atom": 0, "magnetic_order": "antiferromagnetic", "kind_of_order_is_decided_in_this_method": false}, "notes_on_the_results": {"notes": ["By Löwdin's projections in the DFT code, Pt's d orbitals hold 8.89 electrons, and dxy + dx²−y² − (dxz + dyz)/2 − dz² is −0.02, with z along the axis of Vzz. These counts move charge from anions to cations, so they compare only between sites with like neighbours, and to about 0.03 electron. A positive imbalance makes Vzz more positive, but uneven p orbitals, which aren't counted, often outweigh it.", "The gradient at Pt is what is left of large parts that cancel.", "At Ti, a coarser mesh of k-points may change the gradient by up to a quarter, or by 0.04 × 10²¹ V/m² where it is small.", "Where the asymmetry is near 1, Vzz's sign and axis say little.", "The remaining notes are on the crystal's structure and ground state.", "The magnetic order is undecided, since the lowest states are too close to rank with confidence. DFT often gives a metal weak moments that the real one lacks, so this one's may not be real."]}, "run_times": {"this_property": ["r²SCAN single point with electric field gradients (8 atoms, 3,168 k-points, spin-polarised): 2.8 min on 16 vCPUs (Intel Xeon).", "r²SCAN single point with electric field gradients on a coarser k-mesh as a check (8 atoms, 1,530 k-points, spin-polarised): 79 s on 16 vCPUs (Intel Xeon).", "r²SCAN single point (8 atoms, 1,700 k-points, spin-polarised): 73 s on 16 vCPUs (Intel Xeon).", "Together these used 85 vCPU-minutes."]}}